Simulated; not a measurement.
{"film": "amorphous InGaZnO₄ of low density (5.24 g/cm³)", "defect": "one H in an oxygen vacancy", "method": "Plane-wave PAW DFT in VASP 6.6.1, with the potentials In_d, Ga_d_GW, Zn, O and H, at 450 eV, in a periodic amorphous cell of about 72 metal atoms, made self-consistent at the one k-point (¼, ¼, ¼). Each run begins with a rough one in PBEsol, which in a charged cell gives a BRMIX warning, as it starts from neutral atoms. Every run is a single point at a structure that r²SCAN relaxed in our DFT code, in a cell that a learned potential had quenched. A defect's structure is a minimum from a search about one site. It needn't be the lowest there, nor its charge the stable one. The cell has one defect for about 100 O, and a uniform background cancels any charge. Its O are matched to the perfect film's by the least movement, which also names any vacant site, and a distance from the defect is from the nearest of that site and its H. r²SCAN and LAK are meta-GGAs, and HSE06 is a screened hybrid. A shift is a core electron's binding energy, as XPS sees it, less its element's mean in the perfect cell. An initial-state shift has no hole, and is that of the depth of r²SCAN's 1s level, for the metals too. A shift with the hole comes from the cost in total energy of taking an electron from one atom's O 1s, In 3d, Ga 2p or Zn 2p shell and out of the cell, while the valence electrons relax, without spin, and the atoms and the other core electrons are held. That cost less the 1s level's depth is set against its mean over eight O, or two atoms of that metal, drawn at random from the perfect cell, and the difference is added to the initial-state shift. A defect's cell is aligned with the perfect one on the levels of the half of the atoms that lie furthest from the defect. The atoms described are any hydroxyl's O, the nearest metal to any H on metal and, where electrons are trapped, the nearby metal or pair of metals whose spheres gain most s electrons in r²SCAN. Beside an H, those must also match the metals that hold the electrons in our DFT code. If that leaves no O or no metal, the most changed one is added, which is that within 4 Å whose 1s level the defect moves most, up or down. In, Ga and Zn count as bonded to O within 2.65, 2.35 and 2.5 Å, and to H within 2.45, 2.2 and 2.25, and H to O within 1.3.", "film's_making": "The film is modelled by 8 cubic, periodic and stoichiometric cells of 168 atoms, with no surface and no hydrogen of their own. A learned potential cooled each from a melt, at 10 K/ps from 1,900 to 700 K, in a swollen box that it then released, which left it less dense, with wider voids. r²SCAN relaxed the cells to zero pressure, though a cube keeps a shear stress of about 1 GPa, and aged them: it put a vacancy (neutral, and +2) or a proton at each O, or a hydride beside each metal atom, relaxed, undid that and relaxed again, and kept any form that was over 0.04 eV lower with no O–O or metal–metal bond. A wider search can still find lower ones. A sputtered or ALD film isn't made so, and its structure may differ.", "known_errors": "An initial-state shift can have the wrong sign beside a defect: in our first 450 or so defects, r²SCAN's hole added 0.4 to 1.0 eV at a hydroxyl, and took 0.3 to 1.0 eV from a metal with trapped electrons, 0.2 ± 0.1 from a hydride's metal and 0.1 ± 0.2 from an O beside a vacancy. Beside a charged defect that was alone, with no free carriers, the shifts would be roughly 0.2 eV higher for each positive charge and lower for each negative one, which can be 100% of them, and that isn't added. The few drawn atoms leave the zero of the shifts with a hole unsure by about 0.04 eV, or 8% of a shift of 0.5 eV. In five defects' cells, a cutoff of 600 eV or four k-points moved r²SCAN's shifts by at most 0.01 eV, or 2% of their mean size. Between gases, such shifts were within about 5% of those of PySCF with all electrons, though each metal had only two or three gases. No larger cell was tried, and no second code has repeated a film.", "lab_check": "Against hydroxyls' measured O 1s shifts in eight crystalline hydroxides and oxyhydroxides, r²SCAN's were 14% (0.16 eV) off on average, mostly too small, which passes our bar of 25%. LAK's and HSE06's were 12% off. In amorphous InGaZnO₄, ZnGa₂O₄ and ZnAl₂O₄, seven separations of O 1s from a metal's line, less the same in that metal's own oxide, were 92% (0.23 eV) off in r²SCAN, which misses that bar, though the sources themselves scatter by 0.1 to 0.3 eV. The shifts of metal–metal bonds in GaSe and InSe had the right sign and were 33% too small, but are too few for a test. No shift at a vacancy or a hydride was checked.", "series": "XPS shifts: single H atoms in oxygen vacancies in amorphous InGaZnO₄ of low density (5.24 g/cm³)", "cell": {"name": "cell 8, site 75", "atoms_with_no_defect": "In24 Ga24 Zn24 O96", "side_Å": 13.34, "film's_density_g/cm³": 5.24}, "charge": "−1", "hydrogen_is": "H on metal", "metals_about_the_vacant_site_in_the_perfect_film": "Ga2Zn", "atoms_within_4_Å_of_the_defect_or_described_below,_by_their_numbers_in_this_cell,_xyz_in_Å": "the vacant site: -0.10 0.01 0.20; H 167: 0.00 0.00 0.00; Ga 28: -0.77 -0.53 -1.41; Ga 25: 0.45 -1.22 1.27; O 75: 2.10 -1.49 0.28; O 162: -2.53 -0.37 -1.00; O 108: 1.08 -0.38 2.75; O 150: -0.35 -2.33 -1.58; O 138: -0.08 0.28 -2.85; O 137: -1.83 2.43 0.21; Zn 58: 2.98 0.11 -0.17; Zn 71: -3.01 1.18 1.22; In 17: -1.26 -3.15 0.90; O 157: 3.07 1.37 1.25; In 2: 1.99 0.22 -3.17; Ga 30: 1.41 -2.99 -1.84; O 145: -3.02 -0.10 2.69", "about_this_form": ["Its H is bonded as at charge +1, and metals nearby trap the two further electrons. Except in Ga-rich films with no In, such forms nearly always lie over their site's form at +1 in HSE06, even with the Fermi level at the conduction edge."], "atoms": [{"line": "O 1s of atom 108", "is": "the most changed O within 4 Å", "neighbours_(and_how_many_O_each_metal_has)": "Ga at 1.81 Å (2 O), Zn at 1.95 Å (4 O), Zn at 1.96 Å (4 O)", "from_the_defect_Å": 2.84, "in_the_perfect_film": "Ga at 1.80 Å (4 O), Zn at 1.92 Å (4 O), Zn at 1.92 Å (4 O)", "moved_from_there_Å": 0.32, "initial-state_shift_in_r²SCAN_eV": -0.34, "of_which_the_change_from_the_perfect_film_eV": 0.6, "shift_with_the_hole_eV": {"r²SCAN": -0.37, "LAK": -0.39, "HSE06": -0.4}}, {"line": "Ga 2p of atom 28", "is": "the nearest metal to an H on metal", "neighbours": "O at 1.79, 1.81 and 1.85 Å; H at 1.69 Å; nearest metal Ga at 3.02 Å", "from_the_defect_Å": 1.69, "in_the_perfect_film": "O at 1.81, 1.84, 1.86 and 1.88 Å; nearest metal Zn at 2.86 Å", "moved_from_there_Å": 0.16, "initial-state_shift_in_r²SCAN_eV": 0.2, "of_which_the_change_from_the_perfect_film_eV": 0.35, "shift_with_the_hole_eV": {"r²SCAN": -0.01, "LAK": -0.03, "HSE06": 0.0}}, {"line": "Ga 2p of atom 25", "is": "a metal with a share of the trapped electrons", "neighbours": "O at 1.81 and 1.94 Å; H at 1.82 Å; nearest metal In at 2.61 Å", "from_the_defect_Å": 1.72, "in_the_perfect_film": "O at 1.80, 1.81, 1.88 and 1.88 Å; nearest metal Zn at 3.06 Å", "moved_from_there_Å": 1.46, "s_electrons_gained_in_r²SCAN": 0.14, "initial-state_shift_in_r²SCAN_eV": 0.55, "of_which_the_change_from_the_perfect_film_eV": 0.95, "shift_with_the_hole_eV": {"r²SCAN": -0.03, "LAK": -0.04, "HSE06": -0.01}}, {"line": "In 3d of atom 17", "is": "a metal with a share of the trapped electrons", "neighbours": "O at 2.11, 2.15 and 2.17 Å; nearest metal Ga at 2.61 Å", "from_the_defect_Å": 3.44, "in_the_perfect_film": "O at 2.04, 2.07, 2.17, 2.18 and 2.34 Å; nearest metal Zn at 3.04 Å", "moved_from_there_Å": 1.41, "s_electrons_gained_in_r²SCAN": 0.12, "initial-state_shift_in_r²SCAN_eV": 0.34, "of_which_the_change_from_the_perfect_film_eV": -0.22, "shift_with_the_hole_eV": {"r²SCAN": -0.06, "LAK": -0.03, "HSE06": -0.07}}], "other_atoms_within_4_Å": {"columns": "the atom (and its neighbours), its distance from the defect in Å, its initial-state shift in r²SCAN, and the change in that from the perfect film, in eV", "rows": ["O 75 (Ga2Zn) 2.59 0.46 0.36", "O 162 (Ga2Zn, was Ga2Zn2) 2.74 0.05 -0.30", "O 150 (InGa2) 2.84 0.03 0.09", "O 138 (InGaZn) 2.86 -0.11 0.09", "O 137 (GaZn2) 2.98 -0.17 -0.03", "Zn 58 (3 O, was 4 O) 2.99 0.65 0.76", "Zn 71 (4 O) 3.30 -0.12 -0.04", "O 157 (GaZn2, was Ga2Zn) 3.58 -0.25 -0.23", "In 2 (5 O) 3.75 -0.33 0.02", "Ga 30 (4 O) 3.78 -0.03 -0.07", "O 145 (Ga2Zn) 3.84 0.15 -0.01"]}, "initial-state_shifts_in_r²SCAN_of_the_cell's_95_O": {"mean_change_from_the_perfect_film_of_the_8_within_4_Å_eV": 0.07, "greatest_eV": {"here": 0.76, "at_the_same_sites_in_the_perfect_film": 0.76}, "number_over_+0.8_eV": {"here": 0, "at_the_same_sites_in_the_perfect_film": 0}}, "rough_addition_to_the_shifts_beside_the_defect_if_it_were_alone,_with_no_background_or_free_carriers,_as_a_point_charge_in_the_film's_calculated_static_permittivity_eV": -0.25, "mean_seconds_for_one_hole_on_16_vCPUs,_with_the_last_two_starting_from_r²SCAN's_orbitals": {"the start in PBEsol": 293, "r²SCAN": 462, "LAK": 547, "HSE06": 2948}, "run_times": ["r²SCAN ground state, with core levels and field gradients, in VASP, 2 runs (168 atoms): 455 to 573 s each on 16 vCPUs (AMD EPYC).", "single points with a core hole in r²SCAN, then LAK, then HSE06, in VASP, 4 runs (168 atoms): 3,279 to 5,297 s each on 16 vCPUs (AMD EPYC, Intel Xeon).", "LAK ground state, with core levels and field gradients, in VASP (168 atoms): 746 s on 16 vCPUs (AMD EPYC).", "HSE06 ground state, with core levels and field gradients, in VASP (168 atoms): 2,804 s on 16 vCPUs (AMD EPYC)."]}